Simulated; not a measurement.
{"formula": "SrGe", "space_group": "Cmcm", "property": "plasma frequency and Fermi velocity", "method": {"name": "r²SCAN", "program": "The DFT code and BoltzTraP2 26.3.1", "known_error": "In our tests on 28 metals, its plasma frequencies missed the measured ones by 13% in the median and were mostly too high, most of all in the magnets Fe and FeSn, at 1.7 and 2.6 times the measured."}, "notes": ["BoltzTraP2 interpolated the bands from 1112 irreducible k-points. The sums over the Fermi surface are at 300 K, without spin–orbit coupling. The plasma frequency is Drude's, unscreened. All electrons are taken to have one mean free path λ, which isn't calculated. Correlations that make electrons heavier are left out.", "The remaining notes are on the crystal's structure and ground state.", "A crystal with this formula and space group has been made, but this one began from another, predicted structure, and needn't have the same arrangement of atoms."], "structure": {"cell": {"a": 4.819, "b": 13.966, "c": 6.86}, "sites": [["Sr", "4c", 0, 0.0447, 0.25], ["Sr", "4c", 0, 0.7748, 0.25], ["Ge", "8f", 0, 0.4079, 0.0621]], "relaxed_in": "r²SCAN", "starting_structure": "a calculated one from the Alexandria database"}, "values": {"plasma_frequency_eV": 2.14, "rms_fermi_velocity_1e5_m_per_s": 3.73, "resistivity_times_mean_free_path_1e-16_ohm_m2": 43.4, "lowest_plasma_frequency_eV": 1.43, "highest_plasma_frequency_eV": 2.64, "resistivity_times_mean_free_path_along_best_axis_1e-16_ohm_m2": 32.3, "resistivity_times_mean_free_path_along_worst_axis_1e-16_ohm_m2": 78.1}, "ground_state": {"method": "r²SCAN", "program": "dft", "energy_above_hull_meV_per_atom": 18, "magnetic_order": "none"}, "notes_on_the_results": {"notes": ["The plasma frequency is 2.64 eV along a, 2.17 along c and 1.43 along b, with a root mean square of 2.14. On their own k-mesh, these sums have 0.36 states per eV and atom at the Fermi level.", "The resistivity times λ is 32.3 × 10⁻¹⁶ Ω m² along a, 39.4 along c and 78.1 along b, with a harmonic mean of 43.4.", "The remaining notes are on the crystal's structure and ground state.", "The crystal lies 18 meV per atom above another structure of this formula, a measured one (COD 2311053) in space group Cmcm too but with its atoms arranged differently."]}, "run_times": {"this_property": ["r²SCAN single point with band energies (8 atoms, 192 k-points, bands at 70 k-points): 36 s on 4 vCPUs (Intel Xeon).", "r²SCAN single point with band energies, 6 runs (8 atoms, 192 k-points): from 15 s (bands at 320 k-points) to 40 s (bands at 1,112 k-points) on 16 vCPUs (Intel Xeon), summing to 2.1 min.", "BoltzTraP2, band interpolation and Boltzmann transport, 4 runs (8 atoms, 4 bands): from 3 s (70 irreducible k-points) to 12 s (1,112 irreducible k-points) on 4 vCPUs (AMD EPYC), summing to 22 s.", "Together these used 38 vCPU-minutes."]}}